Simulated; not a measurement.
{"series": "Selective deposition: each inhibitor on hydroxylated monoclinic ZrO₂(-111), with 4.5 bridging OH per nm²", "what_changes": "the inhibitor", "about": "These values are gathered from the members' own records, and the series may have further members that aren't given here. A pair of members is compared in the methods that have both. The methods disagree on it if two put it in opposite orders, each by more than any stated margin, and it's otherwise too close to tell if one is within that margin. Signs are counted likewise. A percentage is null where the mean size is within the margin. Agreement between methods doesn't show that they're right.", "quantities": [{"quantity": "the whole molecule's adsorption energy, in eV", "methods_and_checks": ["Plane-wave PAW DFT on slabs in the DFT code. Learned potentials proposed the structures, r²SCAN+rVV10 converged them, and any other method is a single point on those. Energies have no zero-point terms. The fastest of the searched reactions is taken for each member, by transition-state theory at 250 °C and 10 Pa, so its sort can change along the series. No rate can exceed the gas's collisions with a site. A star marks what is bound to the surface, and an amorphous face is one small patch, whose sites may not be typical. A product can fall back until its by-product leaves, or until a further step uses it up, which is assumed to take a second. An H atom that splits off an arriving molecule on a metal is assumed not to return. This method's transition states missed our check against measurements: r²SCAN+rVV10 put 18 of 19, mostly of small molecules on silicon and metals, lower against the gas than experiments do, and was off by 0.38 eV on average (76% of their mean size, or 3.7 decades in a rate at 250 °C), and rev-vdW-DF2 by 0.30 eV (59%). A second check judged r²SCAN+rVV10's mean errors by pass marks that we fixed beforehand. Its measurements are mostly of small molecules, and its desorptions mostly of weakly bound ones, near 200 K. The 55 free-energy barriers to desorption from metals were 22% off, mostly too high, which passes, but is no better than guessing one value for all (rev-vdW-DF2 was 30% off, mostly too low, and misses). Without Au and Ag r²SCAN+rVV10's error is 32%, which would miss. The 31 on bare oxides and graphite were 18% off, which passes (rev-vdW-DF2 was 29% off, and misses). The 20 prefactors of desorption were 1.5 decades off, mostly too high, which only just passes, but is no better than guessing one value for all. The 16 free-energy barriers to a first reaction on metals were 26% off, mostly too low, which misses (rev-vdW-DF2 was 26% off, mostly too low, and misses). The 14 free-energy barriers to a layer's decomposition on metals were 51% off, mostly too high, which misses, and is no better than guessing one value for all (rev-vdW-DF2 was 50% off, and misses). The worst was four times too high, in a perfect layer that left its fragments no free site, and 3 more layers gave no value. The 10 chances that a precursor reacts at a collision were 4.2 decades off, too high in 8, which misses, and is no better than guessing one value for all (rev-vdW-DF2 was 4.0 decades off, too high in 8, and misses). About half of those references are our estimates from the dose that saturates a face, whereas the calculation is for its best site. The 12 chances that H₂ or CH₄ reacts at a collision with a metal were 1.6 decades off, too high in 12, which passes (rev-vdW-DF2 was 1.0 decades off, too high in 10, and passes). The 43 full layers' densities were 27% off, which misses. On metals the outcome was right for 42 of 43 molecules that react on heating, and 18 of 27 that leave whole, which misses. Another 5 of its slowest cases hadn't ended. No rate was checked for a precursor of Mo, Ru or Hf, on a native oxide, or for any precursor on a layer. These are calculated steps on ideal slabs, and no forecast of whether or where a film grows, even where the methods agree. A rule that we built on such steps called 22 of 50 published cases of selective deposition rightly (44%), where always saying “no selectivity” gets 25."], "members": [{"member": "AcOH [acetic acid]", "note": "The face has rearranged under the bound molecule, in that 1 of its Zr–O bonds parted. The binding includes that, and no barrier to it was searched for.", "r²SCAN+rVV10": -1.53, "rev-vdW-DF2": -1.36, "optB88-vdW": -1.48, "HSE06-D3(BJ)": -1.56, "ωB97M-V": -1.49}, {"member": "BuPO₃H₂ [butylphosphonic acid]", "note": "The face has rearranged under the bound molecule, in that 1 of its Zr–O bonds parted. The binding includes that, and no barrier to it was searched for.", "r²SCAN+rVV10": -2.47, "rev-vdW-DF2": -2.23, "optB88-vdW": -2.44, "HSE06-D3(BJ)": -2.69, "ωB97M-V": -2.45}, {"member": "BuSH [butanethiol]", "note": "The face has rearranged under the bound molecule, in that 1 of its Zr–O bonds parted. The binding includes that, and no barrier to it was searched for.", "r²SCAN+rVV10": -1.14, "rev-vdW-DF2": -1.01, "HSE06-D3(BJ)": -1.36, "ωB97M-V": -1.11}, {"member": "EtOH [ethanol]", "note": "The face has rearranged under the bound molecule, in that 1 of its Zr–O bonds parted. The binding includes that, and no barrier to it was searched for.", "r²SCAN+rVV10": -1.38, "rev-vdW-DF2": -1.24, "optB88-vdW": -1.33, "HSE06-D3(BJ)": -1.44, "ωB97M-V": -1.35}, {"member": "Hacac [acetylacetone (enol)]", "r²SCAN+rVV10": -1.27, "rev-vdW-DF2": -1.02, "optB88-vdW": -1.22, "HSE06-D3(BJ)": -1.25, "ωB97M-V": -1.34}, {"member": "Si(nPr)(OMe)₃ [trimethoxy(propyl)silane]", "note": "The face has rearranged under the bound molecule, in that 1 of its Zr–O bonds parted. The binding includes that, and no barrier to it was searched for.", "r²SCAN+rVV10": -2.24, "rev-vdW-DF2": -1.83, "optB88-vdW": -2.02, "HSE06-D3(BJ)": -2.48, "ωB97M-V": -2.33}, {"member": "SiMe₂(NMe₂)₂ [bis(dimethylamino)dimethylsilane]", "note": "The face has rearranged under the bound molecule, in that 1 of its Zr–O bonds parted. The binding includes that, and no barrier to it was searched for.", "r²SCAN+rVV10": -1.58, "rev-vdW-DF2": -1.29, "optB88-vdW": -1.58, "HSE06-D3(BJ)": -1.77, "ωB97M-V": -1.74}, {"member": "SiMe₃(NMe₂) [(dimethylamino)trimethylsilane]", "note": "The face has rearranged under the bound molecule, in that 1 of its Zr–O bonds parted. The binding includes that, and no barrier to it was searched for.", "r²SCAN+rVV10": -1.12, "rev-vdW-DF2": -0.92, "optB88-vdW": -1.16, "HSE06-D3(BJ)": -1.32, "ωB97M-V": -1.22}, {"member": "aniline", "note": "The face has rearranged under the bound molecule, in that 1 of its Zr–O bonds parted. The binding includes that, and no barrier to it was searched for.", "r²SCAN+rVV10": -1.61, "rev-vdW-DF2": -1.47, "optB88-vdW": -1.65, "HSE06-D3(BJ)": -1.82, "ωB97M-V": -1.69}, {"member": "butanal", "note": "The face has rearranged under the bound molecule, in that 1 of its Zr–O bonds parted. The binding includes that, and no barrier to it was searched for.", "r²SCAN+rVV10": -1.24, "rev-vdW-DF2": -1.06, "optB88-vdW": -1.23, "HSE06-D3(BJ)": -1.23, "ωB97M-V": -1.23}, {"member": "hexyne [3-hexyne]", "r²SCAN+rVV10": -0.81, "rev-vdW-DF2": -0.67, "optB88-vdW": -0.88, "HSE06-D3(BJ)": -0.95, "ωB97M-V": -0.86}, {"member": "pyridine", "note": "The face has rearranged under the bound molecule, in that 1 of its Zr–O bonds parted. The binding includes that, and no barrier to it was searched for.", "r²SCAN+rVV10": -1.25, "rev-vdW-DF2": -1.13, "optB88-vdW": -1.25, "HSE06-D3(BJ)": -1.36, "ωB97M-V": -1.25}]}, {"quantity": "the energy of the fastest reaction's top, from the reactants, in eV", "methods_and_checks": ["Plane-wave PAW DFT on slabs in the DFT code. Learned potentials proposed the structures, r²SCAN+rVV10 converged them, and any other method is a single point on those. Energies have no zero-point terms. The fastest of the searched reactions is taken for each member, by transition-state theory at 250 °C and 10 Pa, so its sort can change along the series. No rate can exceed the gas's collisions with a site. A star marks what is bound to the surface, and an amorphous face is one small patch, whose sites may not be typical. A product can fall back until its by-product leaves, or until a further step uses it up, which is assumed to take a second. An H atom that splits off an arriving molecule on a metal is assumed not to return. This method's transition states missed our check against measurements: r²SCAN+rVV10 put 18 of 19, mostly of small molecules on silicon and metals, lower against the gas than experiments do, and was off by 0.38 eV on average (76% of their mean size, or 3.7 decades in a rate at 250 °C), and rev-vdW-DF2 by 0.30 eV (59%). A second check judged r²SCAN+rVV10's mean errors by pass marks that we fixed beforehand. Its measurements are mostly of small molecules, and its desorptions mostly of weakly bound ones, near 200 K. The 55 free-energy barriers to desorption from metals were 22% off, mostly too high, which passes, but is no better than guessing one value for all (rev-vdW-DF2 was 30% off, mostly too low, and misses). Without Au and Ag r²SCAN+rVV10's error is 32%, which would miss. The 31 on bare oxides and graphite were 18% off, which passes (rev-vdW-DF2 was 29% off, and misses). The 20 prefactors of desorption were 1.5 decades off, mostly too high, which only just passes, but is no better than guessing one value for all. The 16 free-energy barriers to a first reaction on metals were 26% off, mostly too low, which misses (rev-vdW-DF2 was 26% off, mostly too low, and misses). The 14 free-energy barriers to a layer's decomposition on metals were 51% off, mostly too high, which misses, and is no better than guessing one value for all (rev-vdW-DF2 was 50% off, and misses). The worst was four times too high, in a perfect layer that left its fragments no free site, and 3 more layers gave no value. The 10 chances that a precursor reacts at a collision were 4.2 decades off, too high in 8, which misses, and is no better than guessing one value for all (rev-vdW-DF2 was 4.0 decades off, too high in 8, and misses). About half of those references are our estimates from the dose that saturates a face, whereas the calculation is for its best site. The 12 chances that H₂ or CH₄ reacts at a collision with a metal were 1.6 decades off, too high in 12, which passes (rev-vdW-DF2 was 1.0 decades off, too high in 10, and passes). The 43 full layers' densities were 27% off, which misses. On metals the outcome was right for 42 of 43 molecules that react on heating, and 18 of 27 that leave whole, which misses. Another 5 of its slowest cases hadn't ended. No rate was checked for a precursor of Mo, Ru or Hf, on a native oxide, or for any precursor on a layer. These are calculated steps on ideal slabs, and no forecast of whether or where a film grows, even where the methods agree. A rule that we built on such steps called 22 of 50 published cases of selective deposition rightly (44%), where always saying “no selectivity” gets 25."], "members": [{"member": "AcOH [acetic acid]", "note": "OH* + AcOH → OAc* + H₂O. A path with no barrier was found. The face has rearranged under the bound molecule, in that 1 of its Zr–O bonds parted. The binding includes that, and no barrier to it was searched for."}, {"member": "BuPO₃H₂ [butylphosphonic acid]", "note": "OH* + BuPO₃H₂ → O₂P(OH)Bu* + H₂O. A path with no barrier was found. The face has rearranged under the bound molecule, in that 1 of its Zr–O bonds parted. The binding includes that, and no barrier to it was searched for."}, {"member": "BuSH [butanethiol]", "note": "OH* + BuSH → SBu* + H₂O. A path with no barrier was found. The face has rearranged under the bound molecule, in that 1 of its Zr–O bonds parted. The binding includes that, and no barrier to it was searched for."}, {"member": "EtOH [ethanol]", "note": "OH* + EtOH → OEt* + H₂O. A path with no barrier was found. The face has rearranged under the bound molecule, in that 1 of its Zr–O bonds parted. The binding includes that, and no barrier to it was searched for."}, {"member": "Hacac [acetylacetone (enol)]", "note": "OH* + Hacac → acac* + H₂O. In r²SCAN+rVV10 its products lie 0.37 eV above that top, which can matter more to its rate.", "r²SCAN+rVV10": -1.04, "rev-vdW-DF2": -0.82, "optB88-vdW": -1.04, "HSE06-D3(BJ)": -1.08, "ωB97M-V": -1.14}, {"member": "Si(nPr)(OMe)₃ [trimethoxy(propyl)silane]", "note": "O–H* + Si(nPr)(OMe)₃ → O–Si(nPr)(OMe)₂* + MeOH. In r²SCAN+rVV10 its products lie 0.59 eV above that top, which can matter more to its rate. The face has rearranged under the bound molecule, in that 1 of its Zr–O bonds parted. The binding includes that, and no barrier to it was searched for.", "r²SCAN+rVV10": -1.72, "rev-vdW-DF2": -1.41, "optB88-vdW": -1.62, "HSE06-D3(BJ)": -1.95, "ωB97M-V": -1.78}, {"member": "SiMe₂(NMe₂)₂ [bis(dimethylamino)dimethylsilane]", "note": "O–H* + SiMe₂(NMe₂)₂ → O–SiMe₂(NMe₂)* + HNMe₂. The face has rearranged under the bound molecule, in that 1 of its Zr–O bonds parted. The binding includes that, and no barrier to it was searched for.", "r²SCAN+rVV10": -0.55, "rev-vdW-DF2": -0.43, "optB88-vdW": -0.7, "HSE06-D3(BJ)": -0.69, "ωB97M-V": -0.59}, {"member": "SiMe₃(NMe₂) [(dimethylamino)trimethylsilane]", "note": "O–H* + SiMe₃(NMe₂) → O–SiMe₃* + HNMe₂. The face has rearranged under the bound molecule, in that 1 of its Zr–O bonds parted. The binding includes that, and no barrier to it was searched for.", "r²SCAN+rVV10": -0.32, "rev-vdW-DF2": -0.15, "optB88-vdW": -0.36, "HSE06-D3(BJ)": -0.39, "ωB97M-V": -0.35}, {"member": "aniline", "note": "OH* + aniline → NHPh* + H₂O. In r²SCAN+rVV10 its products lie 1.23 eV above that top, which can matter more to its rate. The face has rearranged under the bound molecule, in that 1 of its Zr–O bonds parted. The binding includes that, and no barrier to it was searched for.", "r²SCAN+rVV10": -1.17, "rev-vdW-DF2": -0.97, "optB88-vdW": -1.12, "HSE06-D3(BJ)": -1.37, "ωB97M-V": -1.17}, {"member": "butanal", "note": "butanal → C₄H₈O*, with new covalent bonds. A path with no barrier was found. Its path starts from a shallow minimum 0.61 eV above the bound molecule in r²SCAN+rVV10, so a molecule that has settled needs at least that much. The face has rearranged under the bound molecule, in that 1 of its Zr–O bonds parted. The binding includes that, and no barrier to it was searched for."}, {"member": "hexyne [3-hexyne]", "note": "O–H* + hexyne → O–(hexyne·H)*. Its top is that of an earlier step, on the one way that DFT traced back from its path's start, and another way might be lower.", "r²SCAN+rVV10": 0.32, "rev-vdW-DF2": 0.43, "optB88-vdW": 0.27, "HSE06-D3(BJ)": 0.29, "ωB97M-V": 0.43}], "agreement": {"margin": 0.03, "all methods": {"on_each_member's_sign": {"agree": 6, "disagree": 0}, "on_each_pair's_order": {"agree": 14, "disagree": 0, "too_close_to_tell": 1}}, "rev-vdW-DF2 against r²SCAN+rVV10": {"on_each_member's_sign": {"agree": 6, "disagree": 0}, "on_each_pair's_order": {"agree": 15, "disagree": 0}, "mean_difference": 0.188, "mean_absolute_difference_as_percent_of_the_mean_size": 22.1, "mean_absolute_difference_in_changes_between_members_as_percent_of_their_mean_size": 10.0}, "optB88-vdW against r²SCAN+rVV10": {"on_each_member's_sign": {"agree": 6, "disagree": 0}, "on_each_pair's_order": {"agree": 15, "disagree": 0}, "mean_difference": -0.015, "mean_absolute_difference_as_percent_of_the_mean_size": 7.6, "mean_absolute_difference_in_changes_between_members_as_percent_of_their_mean_size": 12.0}, "HSE06-D3(BJ) against r²SCAN+rVV10": {"on_each_member's_sign": {"agree": 6, "disagree": 0}, "on_each_pair's_order": {"agree": 15, "disagree": 0}, "mean_difference": -0.118, "mean_absolute_difference_as_percent_of_the_mean_size": 13.9, "mean_absolute_difference_in_changes_between_members_as_percent_of_their_mean_size": 11.7}, "ωB97M-V against r²SCAN+rVV10": {"on_each_member's_sign": {"agree": 6, "disagree": 0}, "on_each_pair's_order": {"agree": 14, "disagree": 0, "too_close_to_tell": 1}, "mean_difference": -0.02, "mean_absolute_difference_as_percent_of_the_mean_size": 6.6, "mean_absolute_difference_in_changes_between_members_as_percent_of_their_mean_size": 9.4}}}, {"quantity": "the fastest reaction's effective free-energy barrier G at 250 °C and 10 Pa, in eV, such that its rate for a site is (kT/h) exp(−G/kT)", "methods_and_checks": ["Plane-wave PAW DFT on slabs in the DFT code. Learned potentials proposed the structures, r²SCAN+rVV10 converged them, and any other method is a single point on those. Energies have no zero-point terms. The fastest of the searched reactions is taken for each member, by transition-state theory at 250 °C and 10 Pa, so its sort can change along the series. No rate can exceed the gas's collisions with a site. A star marks what is bound to the surface, and an amorphous face is one small patch, whose sites may not be typical. A product can fall back until its by-product leaves, or until a further step uses it up, which is assumed to take a second. An H atom that splits off an arriving molecule on a metal is assumed not to return. This method's transition states missed our check against measurements: r²SCAN+rVV10 put 18 of 19, mostly of small molecules on silicon and metals, lower against the gas than experiments do, and was off by 0.38 eV on average (76% of their mean size, or 3.7 decades in a rate at 250 °C), and rev-vdW-DF2 by 0.30 eV (59%). A second check judged r²SCAN+rVV10's mean errors by pass marks that we fixed beforehand. Its measurements are mostly of small molecules, and its desorptions mostly of weakly bound ones, near 200 K. The 55 free-energy barriers to desorption from metals were 22% off, mostly too high, which passes, but is no better than guessing one value for all (rev-vdW-DF2 was 30% off, mostly too low, and misses). Without Au and Ag r²SCAN+rVV10's error is 32%, which would miss. The 31 on bare oxides and graphite were 18% off, which passes (rev-vdW-DF2 was 29% off, and misses). The 20 prefactors of desorption were 1.5 decades off, mostly too high, which only just passes, but is no better than guessing one value for all. The 16 free-energy barriers to a first reaction on metals were 26% off, mostly too low, which misses (rev-vdW-DF2 was 26% off, mostly too low, and misses). The 14 free-energy barriers to a layer's decomposition on metals were 51% off, mostly too high, which misses, and is no better than guessing one value for all (rev-vdW-DF2 was 50% off, and misses). The worst was four times too high, in a perfect layer that left its fragments no free site, and 3 more layers gave no value. The 10 chances that a precursor reacts at a collision were 4.2 decades off, too high in 8, which misses, and is no better than guessing one value for all (rev-vdW-DF2 was 4.0 decades off, too high in 8, and misses). About half of those references are our estimates from the dose that saturates a face, whereas the calculation is for its best site. The 12 chances that H₂ or CH₄ reacts at a collision with a metal were 1.6 decades off, too high in 12, which passes (rev-vdW-DF2 was 1.0 decades off, too high in 10, and passes). The 43 full layers' densities were 27% off, which misses. On metals the outcome was right for 42 of 43 molecules that react on heating, and 18 of 27 that leave whole, which misses. Another 5 of its slowest cases hadn't ended. No rate was checked for a precursor of Mo, Ru or Hf, on a native oxide, or for any precursor on a layer. These are calculated steps on ideal slabs, and no forecast of whether or where a film grows, even where the methods agree. A rule that we built on such steps called 22 of 50 published cases of selective deposition rightly (44%), where always saying “no selectivity” gets 25."], "members": [{"member": "AcOH [acetic acid]", "note": "OH* + AcOH → OAc* + H₂O. A path with no barrier was found. In r²SCAN+rVV10 that rate is 10^4.5 s⁻¹. The face has rearranged under the bound molecule, in that 1 of its Zr–O bonds parted. The binding includes that, and no barrier to it was searched for."}, {"member": "BuPO₃H₂ [butylphosphonic acid]", "note": "OH* + BuPO₃H₂ → O₂P(OH)Bu* + H₂O. A path with no barrier was found. In r²SCAN+rVV10 that rate is 10^4.3 s⁻¹. Even unreacted, the molecule stays bound for over a second. The face has rearranged under the bound molecule, in that 1 of its Zr–O bonds parted. The binding includes that, and no barrier to it was searched for.", "r²SCAN+rVV10": 0.91, "rev-vdW-DF2": 0.91, "optB88-vdW": 0.91, "HSE06-D3(BJ)": 0.91, "ωB97M-V": 0.91}, {"member": "BuSH [butanethiol]", "note": "OH* + BuSH → SBu* + H₂O. A path with no barrier was found. In r²SCAN+rVV10 that rate is 10^3.6 s⁻¹. The face has rearranged under the bound molecule, in that 1 of its Zr–O bonds parted. The binding includes that, and no barrier to it was searched for.", "r²SCAN+rVV10": 0.98, "optB88-vdW": 0.95, "HSE06-D3(BJ)": 0.9, "ωB97M-V": 0.96}, {"member": "EtOH [ethanol]", "note": "OH* + EtOH → OEt* + H₂O. A path with no barrier was found. In r²SCAN+rVV10 that rate is 10^4.5 s⁻¹. The face has rearranged under the bound molecule, in that 1 of its Zr–O bonds parted. The binding includes that, and no barrier to it was searched for.", "optB88-vdW": 0.88, "HSE06-D3(BJ)": 0.88}, {"member": "Hacac [acetylacetone (enol)]", "note": "OH* + Hacac → acac* + H₂O. In r²SCAN+rVV10 its products lie 0.37 eV above that top, which can matter more to its rate. In r²SCAN+rVV10 that rate is 10^4.4 s⁻¹.", "r²SCAN+rVV10": 0.9, "rev-vdW-DF2": 0.9, "optB88-vdW": 0.9, "HSE06-D3(BJ)": 0.9, "ωB97M-V": 0.9}, {"member": "Si(nPr)(OMe)₃ [trimethoxy(propyl)silane]", "note": "O–H* + Si(nPr)(OMe)₃ → O–Si(nPr)(OMe)₂* + MeOH. In r²SCAN+rVV10 its products lie 0.59 eV above that top, which can matter more to its rate. In r²SCAN+rVV10 that rate is 10^4.3 s⁻¹. The face has rearranged under the bound molecule, in that 1 of its Zr–O bonds parted. The binding includes that, and no barrier to it was searched for.", "r²SCAN+rVV10": 0.91, "rev-vdW-DF2": 0.91, "optB88-vdW": 0.91, "HSE06-D3(BJ)": 0.91, "ωB97M-V": 0.91}, {"member": "SiMe₂(NMe₂)₂ [bis(dimethylamino)dimethylsilane]", "note": "O–H* + SiMe₂(NMe₂)₂ → O–SiMe₂(NMe₂)* + HNMe₂. In r²SCAN+rVV10 that rate is 10^0.7 s⁻¹. The face has rearranged under the bound molecule, in that 1 of its Zr–O bonds parted. The binding includes that, and no barrier to it was searched for.", "r²SCAN+rVV10": 1.28, "rev-vdW-DF2": 1.4, "optB88-vdW": 1.12, "HSE06-D3(BJ)": 1.14, "ωB97M-V": 1.24}, {"member": "SiMe₃(NMe₂) [(dimethylamino)trimethylsilane]", "note": "O–H* + SiMe₃(NMe₂) → O–SiMe₃* + HNMe₂. In r²SCAN+rVV10 that rate is 10^-1.0 s⁻¹. The face has rearranged under the bound molecule, in that 1 of its Zr–O bonds parted. The binding includes that, and no barrier to it was searched for.", "r²SCAN+rVV10": 1.46, "rev-vdW-DF2": 1.63, "optB88-vdW": 1.42, "HSE06-D3(BJ)": 1.4, "ωB97M-V": 1.43}, {"member": "aniline", "note": "OH* + aniline → NHPh* + H₂O. In r²SCAN+rVV10 its products lie 1.23 eV above that top, which can matter more to its rate. In r²SCAN+rVV10 that rate is 10^1.6 s⁻¹. The face has rearranged under the bound molecule, in that 1 of its Zr–O bonds parted. The binding includes that, and no barrier to it was searched for.", "rev-vdW-DF2": 1.15, "optB88-vdW": 1.17, "HSE06-D3(BJ)": 1.14}, {"member": "butanal", "note": "butanal → C₄H₈O*, with new covalent bonds. A path with no barrier was found. Its path starts from a shallow minimum 0.61 eV above the bound molecule in r²SCAN+rVV10, so a molecule that has settled needs at least that much. No value is given, since a reaction is crossed far faster than any lasts, so that the rate would rest on what happens next. The face has rearranged under the bound molecule, in that 1 of its Zr–O bonds parted. The binding includes that, and no barrier to it was searched for."}, {"member": "hexyne [3-hexyne]", "note": "O–H* + hexyne → O–(hexyne·H)*. Its top is that of an earlier step, on the one way that DFT traced back from its path's start, and another way might be lower. In r²SCAN+rVV10 that rate is 10^-4.6 s⁻¹.", "r²SCAN+rVV10": 1.83, "rev-vdW-DF2": 1.96, "optB88-vdW": 1.83, "HSE06-D3(BJ)": 1.79, "ωB97M-V": 1.96}]}, {"quantity": "the fastest reaction's barrier from the bound molecule, in eV", "methods_and_checks": ["Plane-wave PAW DFT on slabs in the DFT code. Learned potentials proposed the structures, r²SCAN+rVV10 converged them, and any other method is a single point on those. Energies have no zero-point terms. The fastest of the searched reactions is taken for each member, by transition-state theory at 250 °C and 10 Pa, so its sort can change along the series. No rate can exceed the gas's collisions with a site. A star marks what is bound to the surface, and an amorphous face is one small patch, whose sites may not be typical. A product can fall back until its by-product leaves, or until a further step uses it up, which is assumed to take a second. An H atom that splits off an arriving molecule on a metal is assumed not to return. This method's transition states missed our check against measurements: r²SCAN+rVV10 put 18 of 19, mostly of small molecules on silicon and metals, lower against the gas than experiments do, and was off by 0.38 eV on average (76% of their mean size, or 3.7 decades in a rate at 250 °C), and rev-vdW-DF2 by 0.30 eV (59%). A second check judged r²SCAN+rVV10's mean errors by pass marks that we fixed beforehand. Its measurements are mostly of small molecules, and its desorptions mostly of weakly bound ones, near 200 K. The 55 free-energy barriers to desorption from metals were 22% off, mostly too high, which passes, but is no better than guessing one value for all (rev-vdW-DF2 was 30% off, mostly too low, and misses). Without Au and Ag r²SCAN+rVV10's error is 32%, which would miss. The 31 on bare oxides and graphite were 18% off, which passes (rev-vdW-DF2 was 29% off, and misses). The 20 prefactors of desorption were 1.5 decades off, mostly too high, which only just passes, but is no better than guessing one value for all. The 16 free-energy barriers to a first reaction on metals were 26% off, mostly too low, which misses (rev-vdW-DF2 was 26% off, mostly too low, and misses). The 14 free-energy barriers to a layer's decomposition on metals were 51% off, mostly too high, which misses, and is no better than guessing one value for all (rev-vdW-DF2 was 50% off, and misses). The worst was four times too high, in a perfect layer that left its fragments no free site, and 3 more layers gave no value. The 10 chances that a precursor reacts at a collision were 4.2 decades off, too high in 8, which misses, and is no better than guessing one value for all (rev-vdW-DF2 was 4.0 decades off, too high in 8, and misses). About half of those references are our estimates from the dose that saturates a face, whereas the calculation is for its best site. The 12 chances that H₂ or CH₄ reacts at a collision with a metal were 1.6 decades off, too high in 12, which passes (rev-vdW-DF2 was 1.0 decades off, too high in 10, and passes). The 43 full layers' densities were 27% off, which misses. On metals the outcome was right for 42 of 43 molecules that react on heating, and 18 of 27 that leave whole, which misses. Another 5 of its slowest cases hadn't ended. No rate was checked for a precursor of Mo, Ru or Hf, on a native oxide, or for any precursor on a layer. These are calculated steps on ideal slabs, and no forecast of whether or where a film grows, even where the methods agree. A rule that we built on such steps called 22 of 50 published cases of selective deposition rightly (44%), where always saying “no selectivity” gets 25."], "members": [{"member": "Hacac [acetylacetone (enol)]", "note": "OH* + Hacac → acac* + H₂O. In r²SCAN+rVV10 its products lie 0.37 eV above that top, which can matter more to its rate.", "r²SCAN+rVV10": 0.23, "rev-vdW-DF2": 0.2, "optB88-vdW": 0.18, "HSE06-D3(BJ)": 0.18, "ωB97M-V": 0.2}, {"member": "Si(nPr)(OMe)₃ [trimethoxy(propyl)silane]", "note": "O–H* + Si(nPr)(OMe)₃ → O–Si(nPr)(OMe)₂* + MeOH. In r²SCAN+rVV10 its products lie 0.59 eV above that top, which can matter more to its rate. The face has rearranged under the bound molecule, in that 1 of its Zr–O bonds parted. The binding includes that, and no barrier to it was searched for.", "r²SCAN+rVV10": 0.53, "rev-vdW-DF2": 0.42, "optB88-vdW": 0.39, "HSE06-D3(BJ)": 0.53, "ωB97M-V": 0.56}, {"member": "SiMe₂(NMe₂)₂ [bis(dimethylamino)dimethylsilane]", "note": "O–H* + SiMe₂(NMe₂)₂ → O–SiMe₂(NMe₂)* + HNMe₂. The face has rearranged under the bound molecule, in that 1 of its Zr–O bonds parted. The binding includes that, and no barrier to it was searched for.", "r²SCAN+rVV10": 1.04, "rev-vdW-DF2": 0.86, "optB88-vdW": 0.87, "HSE06-D3(BJ)": 1.08, "ωB97M-V": 1.16}, {"member": "SiMe₃(NMe₂) [(dimethylamino)trimethylsilane]", "note": "O–H* + SiMe₃(NMe₂) → O–SiMe₃* + HNMe₂. The face has rearranged under the bound molecule, in that 1 of its Zr–O bonds parted. The binding includes that, and no barrier to it was searched for.", "r²SCAN+rVV10": 0.8, "rev-vdW-DF2": 0.77, "optB88-vdW": 0.8, "HSE06-D3(BJ)": 0.93, "ωB97M-V": 0.87}, {"member": "aniline", "note": "OH* + aniline → NHPh* + H₂O. In r²SCAN+rVV10 its products lie 1.23 eV above that top, which can matter more to its rate. The face has rearranged under the bound molecule, in that 1 of its Zr–O bonds parted. The binding includes that, and no barrier to it was searched for.", "r²SCAN+rVV10": 0.44, "rev-vdW-DF2": 0.5, "optB88-vdW": 0.52, "HSE06-D3(BJ)": 0.44, "ωB97M-V": 0.52}, {"member": "hexyne [3-hexyne]", "note": "O–H* + hexyne → O–(hexyne·H)*. Its top is that of an earlier step, on the one way that DFT traced back from its path's start, and another way might be lower.", "r²SCAN+rVV10": 1.13, "rev-vdW-DF2": 1.1, "optB88-vdW": 1.15, "HSE06-D3(BJ)": 1.24, "ωB97M-V": 1.28}], "agreement": {"margin": 0.03, "all methods": {"on_each_member's_sign": {"agree": 6, "disagree": 0}, "on_each_pair's_order": {"agree": 14, "disagree": 1}}, "rev-vdW-DF2 against r²SCAN+rVV10": {"on_each_member's_sign": {"agree": 6, "disagree": 0}, "on_each_pair's_order": {"agree": 14, "disagree": 1}, "mean_difference": -0.0533, "mean_absolute_difference_as_percent_of_the_mean_size": 10.6, "mean_absolute_difference_in_changes_between_members_as_percent_of_their_mean_size": 21.9}, "optB88-vdW against r²SCAN+rVV10": {"on_each_member's_sign": {"agree": 6, "disagree": 0}, "on_each_pair's_order": {"agree": 14, "disagree": 1}, "mean_difference": -0.0433, "mean_absolute_difference_as_percent_of_the_mean_size": 11.0, "mean_absolute_difference_in_changes_between_members_as_percent_of_their_mean_size": 27.1}, "HSE06-D3(BJ) against r²SCAN+rVV10": {"on_each_member's_sign": {"agree": 6, "disagree": 0}, "on_each_pair's_order": {"agree": 15, "disagree": 0}, "mean_difference": 0.0383, "mean_absolute_difference_as_percent_of_the_mean_size": 7.9, "mean_absolute_difference_in_changes_between_members_as_percent_of_their_mean_size": 19.3}, "ωB97M-V against r²SCAN+rVV10": {"on_each_member's_sign": {"agree": 6, "disagree": 0}, "on_each_pair's_order": {"agree": 15, "disagree": 0}, "mean_difference": 0.07, "mean_absolute_difference_as_percent_of_the_mean_size": 11.5, "mean_absolute_difference_in_changes_between_members_as_percent_of_their_mean_size": 18.0}}}]}